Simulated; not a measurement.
{"formula": "Ba8Al", "space_group": "I4/mmm", "property": "a calculation that gave no result", "of": {"calculation": "the spins' linear response", "settings": {"transition": "Néel", "functional": "r2SCAN"}}, "method": {"name": "the spins' linear response, for the crystal as relaxed in r²SCAN", "program": "dft"}, "caution": "The crystal's structure or ground state is in some doubt; see the notes after the results.", "structure": {"cell": {"a": 14.932, "c": 4.712}, "sites": [["Ba", "8h", 0.363, 0.363, 0], ["Ba", "8i", 0.3351, 0, 0], ["Al", "2a", 0, 0, 0]], "relaxed_in": "r²SCAN", "starting_structure": "a calculated one from the Alexandria database"}, "ground_state": {"method": "r²SCAN", "program": "dft", "energy_above_hull_meV_per_atom": 63, "magnetic_order": "antiferromagnetic"}, "notes_on_the_results": {"notes": ["The calculation in r²SCAN gave no ordering temperature. The response couldn't be completed, as happens where a moment dies on the finer mesh or the state is unstable, so there are no values.", "The remaining notes are on the crystal's structure and ground state.", "Only some starts reach its moments, and DFT often gives such a metal moments that the real one lacks, so this one's may not be real."]}, "run_times": {"this_calculation": ["r²SCAN single point (9 atoms, 48 k-points, spin-polarised, light settings): 35 s on 4 vCPUs (AMD EPYC).", "r²SCAN single point with exchange couplings, stopped by an error (9 atoms, 192 k-points, spin-polarised): 97 s on 16 vCPUs (AMD EPYC).", "Together these used 28 vCPU-minutes."]}}